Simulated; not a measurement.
{"formula": "Mg2Ag3Ga2", "space_group": "C2/m", "property": "optical response and colour of a metal", "method": {"name": "r²SCAN", "program": "dft", "known_error": "In our tests on 21 metals, its reflectance near 633 nm missed the measured one by 4 percentage points in the median, but by 19 to 28 in copper, TiN and AuAl₂, and in an earlier test by 38 in VN."}, "notes": ["The spectrum is that of independent particles, without local fields or spin–orbit coupling. The free electrons' damping isn't calculated, but taken as 0.1 eV. The transitions between bands are smeared by 0.1 eV, and their lifetimes, which would smooth peaks and dips, are left out.", "A reflectance is a flat surface's at normal incidence, and the colour is that of its mirror reflection in daylight. They and ε are means over polarisations. The film is free-standing and has that mean ε, and the sunlight is AM1.5G. The sphere is far smaller than the wavelength, and a value for a range is a mean over photon energy. The dip is the lowest clear local minimum from 390 to 750 nm, and its place is only rough.", "r²SCAN puts the filled d bands of Ag too high, so any transitions from them begin too low, in a true metal by some tenths of an eV.", "The lowest plasmon is taken as the first energy at which ε₁ rises through zero with an ε₂ under 2, or under 5 if that zero is sharp. The strongest peak of energy loss can lie far higher. Over 8 eV ε₁ often grazes zero, so the plasmon can be many eV wide, and another zero could have counted. Its energy hasn't been tested against measurement."], "values": {"unscreened_plasma_energy_of_free_electrons_eV": 5.78, "least_unscreened_plasma_energy_over_polarisations_eV": 4.17, "polarisation_of_plasmon_and_onset": "in the direction in which the crystal conducts best", "lowest_plasmon_eV": 10.87, "interband_onset_eV": null, "reflectance_percent": {"450 nm": 66, "550 nm": 62, "633 nm": 60, "650 nm": 60}, "permittivity_at_633_nm": {"ε1": -4.4, "ε2": 23}, "dip_in_reflectance": {"wavelength_nm": 650, "reflectance_percent": 60}, "interband_ε2": {"0.5 eV": 55, "0.75 eV": 38, "1 eV": 25, "1.25 eV": 24, "1.5 eV": 24, "2 eV": 23, "3 eV": 14, "5 eV": 3.3}, "plasmonic_quality_−ε1/ε2_at_633_nm": 0.19, "colour_CIELAB": {"L*": 83, "a*": 0, "b*": -4, "C*": 4}, "sunlight_absorbed_by_an_opaque_piece_percent": 33, "daylight_through_a_10_nm_film_percent": 19, "width_of_hyperbolic_range_eV": 0.0, "absorption_of_a_small_sphere_in_water_um2_per_um3": {"400 to 700 nm": 12, "700 to 1350 nm": 4.8}, "mean_interband_ε2_from_800_to_2500_nm": 31}, "structure": {"cell": {"a": 9.823, "b": 4.447, "c": 6.294, "beta": 108.5}, "sites": [["Mg", "4i", 0.382, 0, 0.6237], ["Ag", "2a", 0, 0, 0], ["Ag", "4i", 0.3371, 0, 0.0833], ["Ga", "4i", 0.1114, 0, 0.67]], "relaxed_in": "r²SCAN", "starting_structure": "a calculated one from the Alexandria database"}, "ground_state": {"method": "r²SCAN", "program": "dft", "energy_above_hull_meV_per_atom": 37, "magnetic_order": "none"}, "notes_on_the_results": {"notes": ["The free electrons' plasma energy is 5.78 eV (6.7 along b, 6.1 at 29° from c and 4.2 at 11° from a). The plasmon is given for light polarised in the direction in which the crystal conducts best. With the transitions between bands, the lowest plasmon lies at 10.87 eV, where that polarisation's ε₁ rises through zero and ε₂, with the free electrons' part, is 1.1.", "For light polarised in the direction in which the crystal conducts best, the ε₂ of the transitions between bands is already over 1 at 0.3 eV, the lowest energy that is looked at, so no onset is given. A clear window, in which it stays under 1 just above the plasmon, is looked for only where the plasmon lies under 5 eV.", "At 633 nm, by axis, ε is −13 + 26i at 36° from c, −3.2 + 19i along b and 3.4 + 24i at 18° from a. Depending on the polarisation, the reflectance runs from 55 to 68%, a contrast of 13 points.", "The absorption of a small sphere of it in water has no strong, clear peak between 0.5 and 5 eV, but rises to 163 μm² per μm³ by 5 eV. The sphere's plasmon needs ε₁ near −3.5 and a small ε₂.", "From 1.00 eV to 2.44 eV, ε₁ is negative for one polarisation and positive for another. But to count as hyperbolic it has to be larger in size than ε₂ in both, and no such range is 0.05 eV wide. Within that stretch it comes nearest at 1.24 eV, where ε is −21 + 18i along b and 12 + 24i at 18° from a."]}, "run_times": {"this_property": ["r²SCAN single point with independent-particle optics (7 atoms, 480 k-points, 240-point k-mesh for the optics, 92 bands, k·p interpolation between the k-points): 1.8 min on 4 vCPUs (Intel Xeon)."]}}